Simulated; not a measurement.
{"material": "HfGe on AlGaAs₂(001)", "family": "metallic compounds on III–V and II–VI semiconductors", "design": {"semiconductor": "AlGaAs2", "face": "(001)", "contact": "HfGe"}, "name": "HfGe on AlGaAs₂(001)", "semiconductor": "AlGaAs2", "semiconductor_face": "(001)", "contact": "HfGe", "contact_structure": "FeB type", "contact_space_group": "Pnma", "spin": "none, so any magnetic order is left out", "terminating_element": null, "segregated_element": null, "method": "Periodic cells of alternating semiconductor and contact, each with two interfaces and its own orientation of the contact, which takes the strain. The learned potential PET-MAD chose each cell's endings and arrangement. Our DFT code then relaxed all but the semiconductor's middle in r²SCAN (with that build's own PAW datasets, at 480 eV). That build's own runs of the bulk crystals set its energies and levels against tables of the crystals' lattices, energies of formation and HSE06 band edges. Those tables and the comparison with measurements were made beforehand, with older builds of our DFT code. A barrier joins r²SCAN's Fermi level to the bulk's HSE06 band edges through the electrostatic potential in that middle, with spin–orbit coupling in the valence edge. It and the interface energy are means of the cell's two interfaces. The interface energy is against the bulk semiconductor and the strained contact, whose strain energy is the learned potential's, at the chemical potentials given, which are in the middle of any range that is left free, and against the pure element for any added atoms. That with no reservoir has each cell at the potentials that favour it least, of those that the two crystals allow with the difference between the two mixed elements held as given. A relaxation has settled once its forces are under 0.12 eV/Å and the next step promises under 0.03 eV, or once they are under 0.35 eV/Å and two steps have gained under 0.03 eV.", "check_against_measurements": {"summary": "This method failed its comparison with measurements on such contacts. Against 47 published barriers of cleanly laid contacts on III–V crystals, nearly all pure metals and two on an antimony-covered face, it was 0.30 eV off (root mean square), and 0.19 eV too low on average. The difference between two contacts on one crystal was 0.22 eV off, which is worse than the 0.17 eV of predicting none, though the difference between two semiconductors under one metal did beat that. These compounds, the ordered alloys and interface energies are unchecked. So these values are this method's, and aren't known to be a real contact's.", "properties": {}}, "notes": ["with one cell, the barrier is that of the arrangement found, and another search could give a different one", "arsenic's chemical potential is against its layers as r²SCAN relaxed them, which lie much further apart than in grey arsenic", "every interface is clean and at 0 K; the search lets the outer 3 to 4 Å of each crystal mix, which for a reactive metal can take up most or all of the contact, as that may be only 11 Å thick", "the search is short and can miss the lowest arrangement, and the barriers have no image lowering or band bending", "the k-mesh is shifted to leave out the zone's centre, so states at a band's very edge aren't sampled; a negative barrier means that the Fermi level lies in the band, and its size is rough", "VASP supplied the band edges' small steps from the k-mesh to the true extrema, and the spin–orbit shift", "the two mixed elements' chemical potentials differ as the energies of formation of AlAs and GaAs do, or as nearly as the contact allows", "AlGaAs₂ is an ordered crystal, which stands for the alloy with equal parts", "a parent compound's calculated gap is 0.2 to 0.4 eV too narrow, so this crystal's is probably narrower than the real alloy's"], "caution": "Some of these results are doubtful; see the notes after them.", "electron_barrier_eV": 0.71, "hole_barrier_eV": 1.03, "hse06_band_gap_eV": 1.74, "interface_energy_J_per_m2": 0.81, "interface_energy_with_no_reservoir_J_per_m2": 1.66, "values_are": "means over the cells", "cells_without_a_result": 0, "barrier_standard_error_eV": 0.14, "barrier_standard_error_is": "from the 0.14 eV by which such a contact's cells usually scatter", "chemical_potentials_against_the_elements_eV": {"Al": -0.79, "Ga": -0.45, "As": -0.45, "Hf": -0.69, "Ge": -0.69}, "cells": [{"contact_face": "(100)", "contact_strains_percent": [6.5, -3.2], "area_angstrom2": 64.5, "formula": "Al16As38Ga16Ge24Hf30", "electron_barrier_eV": 0.71, "hole_barrier_eV": 1.03, "interface_energy_J_per_m2": 0.81, "rough_electron_barriers_at_the_semiconductors_upper_and_lower_faces_from_the_field_in_its_middle_eV": [0.62, 0.79], "k_mesh": [6, 2, 1], "largest_force_eV_per_angstrom": 0.095, "relaxation_settled": true, "thickest_mixed_layer_angstrom": 0.0, "contact_atoms": 54, "contact_atoms_over_3.6_angstrom_from_the_semiconductors": 41, "structure_from_the_learned_potential": {"lattice_angstrom": [[4.015, 4.015, 0.0], [-8.029, 8.029, 0.0], [2.623, 1.258, 40.621]], "species": ["Ge", "Ge", "Ge", "Ge", "Ge", "Ge", "Hf", "Hf", "Hf", "Hf", "Hf", "Hf", "As", "As", "As", "As", "As", "Al", "Al", "Al", "Al", "As", "As", "As", "As", "Ga", "Ga", "Ga", "Ga", "As", "As", "As", "As", "Al", "Al", "Al", "Al", "As", "As", "As", "As", "Ga", "Ga", "Ga", "Ga", "As", "As", "As", "As", "Al", "Al", "Al", "Al", "As", "As", "As", "As", "Ga", "Ga", "Ga", "Ga", "As", "As", "As", "As", "Al", "Al", "Al", "Al", "As", "As", "As", "As", "Ga", "Ga", "Ga", "Ga", "As", "As", "As", "As", "As", "Hf", "Hf", "Hf", "Hf", "Hf", "Hf", "Ge", "Ge", "Ge", "Ge", "Ge", "Ge", "Hf", "Hf", "Hf", "Hf", "Hf", "Hf", "Ge", "Ge", "Ge", "Ge", "Ge", "Ge", "Hf", "Hf", "Hf", "Hf", "Hf", "Hf", "Ge", "Ge", "Ge", "Ge", "Ge", "Ge", "Hf", "Hf", "Hf", "Hf", "Hf", "Hf"], "cartesian_positions_angstrom": [[-1.722, 3.653, -15.449], [-7.041, 8.96, -15.396], [-4.436, 6.332, -15.379], [0.849, 3.601, -14.763], [-1.764, 6.256, -14.749], [-4.365, 8.976, -14.697], [-1.273, 1.429, -13.91], [-3.934, 4.092, -13.898], [-6.582, 6.803, -13.711], [2.043, 2.11, -12.896], [-3.294, 7.327, -12.828], [-0.616, 4.773, -12.818], [-2.498, 2.949, -11.995], [3.888, 4.085, -11.94], [-1.432, 9.009, -11.918], [-5.275, 8.127, -11.244], [1.114, 3.823, -11.05], [-1.961, 6.04, -10.352], [1.879, 5.846, -9.85], [-5.882, 6.188, -9.833], [-6.037, 9.964, -9.77], [-3.829, 5.997, -8.57], [-0.15, 6.089, -8.549], [-3.948, 10.078, -8.514], [-0.079, 1.951, -8.489], [-0.065, 4.051, -7.135], [-3.941, 8.006, -7.13], [-4.009, 4.035, -7.092], [-4.023, 12.031, -7.008], [-1.989, 8.042, -5.66], [-5.974, 8.029, -5.688], [1.956, 4.01, -5.681], [-2.017, 4.008, -5.662], [-2.007, 6.022, -4.256], [-2.007, 10.037, -4.256], [2.007, 2.007, -4.256], [2.007, 6.022, -4.256], [-0.0, 6.022, -2.844], [-4.015, 6.022, -2.844], [-4.015, 10.037, -2.844], [0.0, 2.007, -2.844], [0.0, 8.029, -1.422], [-4.015, 8.029, -1.422], [0.0, 0.0, -1.422], [0.0, 4.015, -1.422], [-2.007, 8.029, -0.0], [-6.022, 8.029, -0.0], [2.007, 4.015, -0.0], [-2.007, 4.015, -0.0], [-2.007, 6.022, 1.411], [-2.007, 10.037, 1.411], [2.007, 2.007, 1.411], [2.007, 6.022, 1.411], [-0.0, 6.022, 2.822], [-4.015, 6.022, 2.822], [-4.015, 10.037, 2.822], [0.0, 2.007, 2.822], [0.0, 8.029, 4.245], [-4.015, 8.029, 4.245], [0.0, 0.0, 4.245], [0.0, 4.015, 4.245], [-2.007, 7.991, 5.694], [-6.023, 8.06, 5.702], [2.025, 4.019, 5.662], [-2.023, 4.001, 5.662], [-2.013, 10.028, 7.038], [2.016, 6.016, 7.068], [-1.973, 5.963, 7.107], [1.969, 2.063, 7.115], [-4.038, 5.953, 8.493], [-3.998, 10.08, 8.502], [0.05, 5.797, 8.512], [-0.046, 2.214, 8.533], [-0.068, 7.853, 9.727], [0.087, 0.144, 9.741], [-4.06, 8.014, 9.821], [-0.014, 4.025, 10.423], [-2.055, 7.333, 11.167], [-6.023, 8.709, 11.231], [-2.003, 9.93, 11.849], [2.97, 4.512, 11.894], [-3.038, 3.522, 11.93], [-1.283, 5.379, 12.814], [1.287, 2.668, 12.824], [-4.028, 8.002, 12.877], [-7.321, 7.392, 13.71], [-0.669, 8.674, 13.801], [-1.975, 2.022, 13.857], [-5.143, 9.61, 14.695], [0.179, 4.195, 14.713], [-2.519, 6.796, 14.734], [0.255, 1.525, 15.35], [-5.164, 6.901, 15.355], [-2.451, 4.231, 15.391], [-3.009, 9.013, 16.273], [2.356, 3.695, 16.284], [-0.316, 6.365, 16.288], [-3.673, 5.698, 17.328], [-6.324, 8.38, 17.327], [-0.971, 3.012, 17.319], [-1.775, 7.58, 18.217], [-4.436, 10.266, 18.209], [0.904, 4.906, 18.221], [-5.866, 6.169, 18.874], [-0.502, 0.818, 18.876], [-3.18, 3.494, 18.873], [-3.982, 8.054, 19.76], [1.384, 2.7, 19.765], [-1.301, 5.378, 19.764], [-4.648, 4.713, 20.816], [-7.316, 7.381, 20.819], [-1.965, 2.033, 20.815], [-2.519, 6.84, 21.702], [-5.186, 9.51, 21.71], [0.166, 4.169, 21.709], [-5.106, 6.921, 22.375], [0.241, 1.553, 22.363], [-2.443, 4.237, 22.357], [-2.968, 9.049, 23.256], [2.374, 3.676, 23.254], [-0.325, 6.384, 23.258], [-3.661, 5.68, 24.302], [-6.349, 8.353, 24.312], [-0.983, 3.024, 24.28]]}, "structure_relaxed_in_r2scan": {"lattice_angstrom": [[4.015, 4.015, 0.0], [-8.029, 8.029, 0.0], [2.56, 1.194, 40.556]], "species": ["Ge", "Ge", "Ge", "Ge", "Ge", "Ge", "Hf", "Hf", "Hf", "Hf", "Hf", "Hf", "As", "As", "As", "As", "As", "Al", "Al", "Al", "Al", "As", "As", "As", "As", "Ga", "Ga", "Ga", "Ga", "As", "As", "As", "As", "Al", "Al", "Al", "Al", "As", "As", "As", "As", "Ga", "Ga", "Ga", "Ga", "As", "As", "As", "As", "Al", "Al", "Al", "Al", "As", "As", "As", "As", "Ga", "Ga", "Ga", "Ga", "As", "As", "As", "As", "Al", "Al", "Al", "Al", "As", "As", "As", "As", "Ga", "Ga", "Ga", "Ga", "As", "As", "As", "As", "As", "Hf", "Hf", "Hf", "Hf", "Hf", "Hf", "Ge", "Ge", "Ge", "Ge", "Ge", "Ge", "Hf", "Hf", "Hf", "Hf", "Hf", "Hf", "Ge", "Ge", "Ge", "Ge", "Ge", "Ge", "Hf", "Hf", "Hf", "Hf", "Hf", "Hf", "Ge", "Ge", "Ge", "Ge", "Ge", "Ge", "Hf", "Hf", "Hf", "Hf", "Hf", "Hf"], "cartesian_positions_angstrom": [[-1.631, 3.786, -15.456], [-6.95, 9.036, -15.412], [-4.39, 6.392, -15.373], [0.934, 3.688, -14.786], [-1.696, 6.35, -14.738], [-4.354, 9.036, -14.688], [-1.149, 1.55, -14.002], [-3.859, 4.172, -13.894], [-6.578, 6.859, -13.702], [1.998, 2.19, -12.865], [-3.288, 7.295, -12.822], [-0.626, 4.765, -12.829], [-2.52, 2.836, -12.054], [3.826, 4.097, -11.985], [-1.47, 9.003, -11.939], [-5.237, 8.169, -11.25], [0.954, 3.787, -10.955], [-1.93, 6.017, -10.311], [1.9, 5.783, -9.893], [-5.896, 6.216, -9.883], [-6.083, 9.963, -9.77], [-3.854, 5.989, -8.577], [-0.112, 6.076, -8.531], [-3.963, 10.069, -8.53], [-0.103, 1.909, -8.447], [-0.071, 4.033, -7.13], [-3.949, 8.0, -7.141], [-4.016, 4.029, -7.088], [-4.041, 11.998, -6.991], [-1.999, 8.042, -5.662], [-5.978, 8.025, -5.687], [1.942, 3.999, -5.665], [-2.025, 4.01, -5.656], [-2.007, 6.022, -4.256], [-2.007, 10.037, -4.256], [2.007, 2.007, -4.256], [2.007, 6.022, -4.256], [0.0, 6.022, -2.844], [-4.015, 6.022, -2.844], [-4.015, 10.037, -2.844], [0.0, 2.007, -2.844], [0.0, 8.029, -1.422], [-4.015, 8.029, -1.422], [0.0, 0.0, -1.422], [0.0, 4.015, -1.422], [-2.007, 8.029, 0.0], [-6.022, 8.029, 0.0], [2.007, 4.015, 0.0], [-2.007, 4.015, 0.0], [-2.007, 6.022, 1.411], [-2.007, 10.037, 1.411], [2.007, 2.007, 1.411], [2.007, 6.022, 1.411], [0.0, 6.022, 2.822], [-4.015, 6.022, 2.822], [-4.015, 10.037, 2.822], [0.0, 2.007, 2.822], [0.0, 8.029, 4.245], [-4.015, 8.029, 4.245], [0.0, 0.0, 4.245], [0.0, 4.015, 4.245], [-2.013, 7.989, 5.685], [-6.024, 8.054, 5.693], [2.022, 4.015, 5.658], [-2.022, 3.997, 5.654], [-2.03, 10.022, 7.045], [2.013, 6.014, 7.073], [-1.986, 5.962, 7.105], [1.966, 2.051, 7.119], [-4.056, 5.942, 8.49], [-4.006, 10.07, 8.522], [0.037, 5.801, 8.499], [-0.046, 2.207, 8.535], [-0.111, 7.852, 9.762], [0.075, 0.138, 9.789], [-4.067, 7.995, 9.848], [-0.029, 4.039, 10.415], [-2.082, 7.213, 11.131], [-6.021, 8.737, 11.224], [-2.036, 9.914, 11.88], [2.9, 4.469, 11.906], [-3.061, 3.519, 11.947], [-1.306, 5.34, 12.842], [1.228, 2.646, 12.838], [-3.999, 8.005, 12.869], [-7.33, 7.376, 13.72], [-0.633, 8.744, 13.85], [-1.966, 2.042, 13.882], [-5.143, 9.596, 14.712], [0.195, 4.197, 14.737], [-2.518, 6.822, 14.759], [0.261, 1.552, 15.354], [-5.139, 6.967, 15.36], [-2.4, 4.271, 15.383], [-2.981, 9.053, 16.254], [2.365, 3.703, 16.276], [-0.297, 6.379, 16.264], [-3.64, 5.735, 17.33], [-6.292, 8.436, 17.357], [-0.944, 3.041, 17.341], [-1.734, 7.628, 18.216], [-4.39, 10.319, 18.21], [0.941, 4.954, 18.217], [-5.867, 6.172, 18.842], [-0.52, 0.813, 18.861], [-3.191, 3.5, 18.845], [-3.982, 8.067, 19.692], [1.386, 2.713, 19.704], [-1.291, 5.387, 19.707], [-4.642, 4.734, 20.801], [-7.309, 7.393, 20.807], [-1.957, 2.062, 20.797], [-2.534, 6.833, 21.643], [-5.196, 9.516, 21.667], [0.171, 4.179, 21.669], [-5.068, 6.976, 22.308], [0.269, 1.599, 22.298], [-2.418, 4.273, 22.296], [-2.922, 9.089, 23.165], [2.404, 3.706, 23.196], [-0.326, 6.418, 23.18], [-3.684, 5.674, 24.24], [-6.348, 8.36, 24.247], [-0.983, 3.045, 24.222]]}}], "notes_on_the_results": {"notes": ["in cell 1 the two interfaces together are rich in the semiconductor's anions, as the search could choose among a face's endings and add atoms; a real contact with fewer to draw on could have another barrier", "the search could add or remove atoms at the chemical potentials given, as if from a reservoir, and the interface energy includes what that gained; had the two crystals been their only source, with pure elements left over or the alloy's proportions shifted, the same cells would give 1.66 J/m², or less if those elements reacted in turn", "along (001) this ordered alloy is a stack of pure planes, and the search tried only three of each face's four endings, so which parent compound's layer meets the contact, and a surplus of up to a plane, may come from that limit or from only a slight preference"]}, "run_times": ["structure search with the learned potential PET-MAD (124 atoms): 643 s on 16 vCPUs (AMD EPYC).", "r²SCAN relaxation of a contact's cell in our DFT code (124 atoms): 164 s on 16 vCPUs (AMD EPYC).", "r²SCAN single point of a contact's cell in our DFT code (124 atoms): 150 s on 16 vCPUs (Intel Xeon).", "r²SCAN single point of the bulk semiconductor in our DFT code (4 atoms): 3 s on 16 vCPUs (AMD EPYC).", "r²SCAN single points of the bulk references in our DFT code, 3 runs (2 to 4 atoms): 6 to 17 s each on 8 vCPUs (AMD EPYC, Intel Xeon).", "r²SCAN single points of the bulk references in our DFT code, 4 runs (1 to 8 atoms): 3 to 8 s each on 16 vCPUs (AMD EPYC)."]}